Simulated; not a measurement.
{"material": "amorphous SiO₂/largely crystalline HfO₂ with an oxide layer of 75% Y and 25% Gd", "family": "dipole layers between amorphous silica and largely crystalline hafnia", "design": {"dopant": "Y", "codopant": "Gd", "share": 25}, "added_cations_1e14_per_cm2": {"Gd": 1.81, "Y": 5.44}, "method": "Learned potentials made this structure. NEP89 quenched the two films, and PET-MAD relaxed them, and then, with every mass set to 25 u, melted the middle of the stack at 5000 K, held it at 3200 K for 4.5 ps, cooled it to 1400 K in 9 ps and then to 100 K, and relaxed it. r²SCAN in VASP at 420 eV (PAW, Γ point, dipole correction) then relaxed it for up to 12 steps, towards 0.12 eV/Å. Atoms tagged 0 stayed where the potentials put them, and those tagged 2 moved as one body. A threshold shift is the vacuum step of a blank, which is the same stack with a layer of HfO₂, less this stack's. The learned potential is poor for open 4f shells, so it melted Y in place of Gd, and only the DFT relaxation tells the two apart. There Gd is trivalent, with its 4f electrons held in the core, so their levels are left out of the gap. Our DFT code has no PAW file of Eu, Gd or Yb with 4f in the core, so VASP calculated these cells. The undoped ones are our DFT code's.", "check_against_measurements": "This method missed its check: for six elements, differences between mean shifts were 0.32 V off, where 0.25 was allowed and predicting no change gives 0.44. That supports a large change's direction, and not its size. The other quantities are unchecked. Measured with Gd alone, in other stacks: about −0.35 V from a cap of unknown dose, though +0.11 V without the gate's silicon overlayer (Caraveo-Frescas et al., Applied Physics Letters, 2012). Measured with Y alone, in other stacks: −0.14 V for 0.1 nm of its oxide, and −0.22 V for 0.7 nm (Zheng et al., IEEE Transactions on Electron Devices, 2022).", "limits": "There is no silicon channel, gate metal or fixed charge, and the layer was put at the interface by hand. The potentials have no explicit long-range electrostatics. PET-MAD's energies favour large dipoles more than r²SCAN's do, so it probably exaggerates differences between layers. The slab's free faces can set its gap. The melt's height is fixed by an assumed volume for each oxide, which the added thickness mostly repeats.", "note": "This is one small glass. Its step scatters from glass to glass by 0.6 to 1.2 V, depending on the layer, so only the mean of many is a prediction. A state's shares are of its weight inside VASP's PAW spheres, and another division would give other shares.", "zero_of_the_shifts": "The blank only adds HfO₂ to HfO₂, which should shift nothing, yet its vacuum step lies 0.26 ± 0.05 V from that of the stack with no layer, for an unknown cause. So the zero of these shifts is unsure by about that much, and those from the blank were mostly more negative than the measured ones.", "threshold_shift_of_all_cells_V": {"mean": -0.417, "standard_error": 0.066, "cells": 128, "mean_from_the_stack_with_no_layer": -0.152}, "r2SCAN": {"vacuum_step_hafnia_less_silica_eV": -0.977, "slab_gap_eV": 4.389, "highest_filled_state_shares": {"O": 0.92, "Si": 0.0, "Hf": 0.06, "Y": 0.01, "Gd": 0.0}, "lowest_empty_state_shares": {"O": 0.13, "Si": 0.0, "Hf": 0.85, "Y": 0.0, "Gd": 0.02}, "threshold_shift_V": -0.543, "largest_force_left_eV_per_angstrom": 0.461, "dopants": {"Gd": {"effective_coordination_number": 6.0, "oxygen_bond_angstrom": 2.315, "share_of_its_oxygens_on_Si": 0.23, "share_of_its_oxygens_on_Hf": 0.92}, "Y": {"effective_coordination_number": 5.42, "oxygen_bond_angstrom": 2.282, "share_of_its_oxygens_on_Si": 0.43, "share_of_its_oxygens_on_Hf": 0.61}}, "Si_O_Si_bridges": 42, "oxygens_on_one_Si": 12, "O_O_bonds": 0}, "structure_from_the_learned_potentials": {"cell_angstrom": [10.5, 10.5, 29.0], "elements": "O Si O Si O O O Si O O Si Si O O Si Si O Si O Si O O O O O O Si O O Si Si O Si O O O O O O O O O Si O Si Si Si Si O O O O O O O O Si Si O O O O Si Si O O Si O O O O Si O O Hf O Hf O O O O O O O Hf Hf O Hf O O O O O O O O O O O Hf O Hf O O O Hf Hf O Hf O Hf O O O O Hf O O O O O Hf Hf Hf O Hf O Hf O O O O O Hf Hf O Hf Hf Hf O Hf O Hf O O O O O Y Y O Y O O O Y O O Gd O Y O Y Gd", "tags": "10011010111001110001011000111001110010000001100101111000100010110011111012112111111111122212211122222221211122212221212122211111222121122221112211111111111111111111", "positions_angstrom": [[6.416, 1.979, 11.89], [8.084, 5.656, 6.509], [2.458, 1.23, 7.705], [0.959, 2.765, 13.431], [4.059, 6.375, 9.919], [4.621, 7.228, 5.414], [2.232, 3.005, 9.823], [8.967, 0.831, 7.093], [3.49, 7.333, 12.528], [6.202, 7.875, 10.343], [2.807, 3.53, 11.228], [7.81, 8.662, 6.71], [7.625, 8.585, 8.343], [8.35, 6.579, 10.598], [3.037, 6.571, 11.222], [6.658, 9.208, 9.491], [8.011, 5.58, 8.137], [2.859, 3.557, 5.676], [8.404, 7.239, 6.182], [6.736, 6.441, 11.03], [5.014, 1.647, 7.151], [0.464, 1.235, 13.27], [0.123, 3.664, 12.372], [6.356, 9.006, 6.078], [0.539, 3.223, 7.873], [4.599, 8.04, 7.877], [5.924, 3.221, 10.794], [9.32, 4.285, 10.174], [6.321, 4.822, 10.684], [5.016, 5.669, 5.828], [3.93, 6.607, 8.303], [7.185, 10.395, 10.487], [1.222, 7.412, 9.1], [2.574, 5.051, 11.545], [9.648, 1.973, 6.144], [4.716, 5.544, 7.406], [0.629, 9.172, 12.805], [10.43, 6.488, 8.861], [6.643, 5.344, 5.744], [5.637, 10.237, 8.667], [2.336, 6.854, 8.061], [2.965, 3.714, 7.287], [6.07, 1.26, 8.298], [8.83, 1.94, 11.383], [5.228, 6.329, 16.753], [10.417, 3.417, 6.354], [4.815, 8.59, 6.348], [1.2, 0.134, 12.293], [9.85, 0.458, 8.387], [9.443, 9.263, 10.454], [7.92, 10.24, 12.928], [0.903, 0.437, 10.707], [1.675, 7.238, 10.64], [3.967, 4.629, 5.081], [7.546, 1.38, 7.651], [0.984, 8.976, 8.953], [7.67, 0.827, 11.727], [3.644, 0.997, 6.563], [3.87, 9.921, 6.133], [9.304, 4.615, 6.124], [4.368, 3.105, 11.215], [1.226, 3.705, 5.372], [9.084, 5.704, 9.388], [9.178, 3.545, 11.651], [8.76, 9.914, 6.305], [3.258, 1.998, 5.316], [0.002, 10.088, 9.608], [7.445, 4.186, 15.771], [6.076, 2.474, 9.385], [8.14, 4.238, 12.667], [2.764, 0.077, 12.732], [2.073, 2.758, 8.239], [10.074, 3.061, 18.023], [3.289, 9.136, 22.097], [6.862, 5.051, 14.014], [8.769, 7.889, 20.258], [1.536, 8.022, 22.383], [1.672, 5.462, 19.267], [8.672, 8.889, 16.442], [4.782, 2.689, 20.228], [7.268, 10.448, 18.848], [10.33, 7.731, 18.058], [6.943, 2.871, 18.176], [4.137, 5.213, 16.352], [5.465, 9.301, 18.666], [3.18, 4.15, 19.817], [5.168, 0.124, 20.228], [10.287, 0.109, 23.486], [8.536, 4.206, 23.912], [5.035, 4.206, 23.919], [8.523, 5.434, 19.311], [8.538, 1.4, 23.861], [1.539, 9.46, 23.91], [4.477, 7.458, 17.667], [10.002, 10.436, 18.846], [1.686, 2.71, 20.324], [10.286, 9.136, 22.096], [8.535, 9.458, 23.912], [5.036, 6.649, 23.862], [3.288, 5.356, 23.488], [10.284, 1.359, 21.901], [3.289, 0.105, 23.488], [1.534, 6.65, 23.855], [8.543, 2.295, 20.27], [1.533, 1.402, 23.858], [10.434, 1.752, 19.538], [10.347, 6.591, 19.764], [9.912, 5.366, 16.682], [6.787, 0.107, 23.488], [3.289, 3.886, 22.097], [8.535, 2.77, 22.386], [6.955, 7.863, 18.458], [6.783, 3.887, 22.098], [3.288, 1.359, 21.906], [5.037, 9.457, 23.915], [4.335, 0.21, 16.058], [6.781, 6.61, 21.906], [1.32, 7.938, 20.264], [6.784, 9.138, 22.096], [3.137, 3.349, 18.056], [10.286, 6.608, 21.902], [8.535, 8.022, 22.386], [6.785, 5.355, 23.49], [3.467, 1.041, 19.588], [1.111, 7.697, 15.427], [8.638, 9.019, 18.477], [5.241, 7.909, 20.283], [6.596, 6.345, 19.682], [1.539, 4.208, 23.912], [3.288, 6.609, 21.904], [5.04, 1.4, 23.864], [2.59, 9.863, 15.934], [8.538, 6.647, 23.856], [8.32, 4.254, 17.58], [9.837, 7.249, 15.917], [10.288, 3.884, 22.096], [5.037, 8.019, 22.387], [1.538, 2.77, 22.384], [10.288, 5.356, 23.485], [4.699, 5.426, 19.799], [6.652, 1.607, 19.738], [1.704, 0.98, 18.554], [5.036, 2.769, 22.388], [6.785, 1.361, 21.904], [3.318, 9.46, 18.868], [5.86, 9.551, 16.664], [6.342, 5.48, 17.741], [1.095, 3.293, 14.921], [1.265, 4.048, 16.888], [9.144, 8.346, 12.282], [4.218, 2.063, 15.39], [2.517, 8.652, 13.96], [6.656, 6.675, 12.607], [5.101, 10.234, 14.252], [2.435, 2.754, 12.624], [1.4, 9.517, 17.756], [4.723, 1.104, 17.941], [8.728, 7.379, 14.262], [6.901, 8.842, 14.89], [5.453, 3.854, 13.707], [5.137, 3.36, 16.866], [6.057, 6.818, 15.415], [4.502, 1.782, 13.276], [3.269, 7.25, 19.585]]}, "structure_after_r2SCAN": {"cell_angstrom": [10.5, 10.5, 29.0], "elements": "O Si O Si O O O Si O O Si Si O O Si Si O Si O Si O O O O O O Si O O Si Si O Si O O O O O O O O O Si O Si Si Si Si O O O O O O O O Si Si O O O O Si Si O O Si O O O O Si O O Hf O Hf O O O O O O O Hf Hf O Hf O O O O O O O O O O O Hf O Hf O O O Hf Hf O Hf O Hf O O O O Hf O O O O O Hf Hf Hf O Hf O Hf O O O O O Hf Hf O Hf Hf Hf O Hf O Hf O O O O O Y Y O Y O O O Y O O Gd O Y O Y Gd", "tags": "10011010111001110001011000111001110010000001100101111000100010110011111012112111111111122212211122222221211122212221212122211111222121122221112211111111111111111111", "positions_angstrom": [[6.459, 1.958, 11.876], [8.084, 5.656, 6.509], [2.458, 1.23, 7.705], [0.999, 2.749, 13.359], [4.074, 6.321, 9.894], [4.621, 7.228, 5.414], [2.31, 3.004, 9.814], [8.967, 0.831, 7.093], [3.612, 7.317, 12.441], [6.201, 7.867, 10.319], [2.874, 3.528, 11.226], [7.81, 8.662, 6.71], [7.625, 8.585, 8.343], [8.36, 6.554, 10.587], [3.066, 6.543, 11.192], [6.656, 9.207, 9.486], [8.011, 5.58, 8.137], [2.859, 3.557, 5.676], [8.404, 7.239, 6.182], [6.736, 6.435, 11.001], [5.014, 1.647, 7.151], [0.499, 1.217, 13.22], [0.146, 3.638, 12.303], [6.356, 9.006, 6.078], [0.539, 3.223, 7.873], [4.599, 8.04, 7.877], [5.975, 3.212, 10.789], [9.347, 4.253, 10.1], [6.322, 4.821, 10.655], [5.016, 5.669, 5.828], [3.93, 6.607, 8.303], [7.19, 10.405, 10.454], [1.221, 7.412, 9.095], [2.594, 5.039, 11.554], [9.648, 1.973, 6.144], [4.716, 5.544, 7.406], [0.709, 9.186, 12.686], [10.43, 6.488, 8.861], [6.643, 5.344, 5.744], [5.637, 10.237, 8.667], [2.336, 6.854, 8.061], [2.965, 3.714, 7.287], [6.07, 1.26, 8.298], [8.872, 1.886, 11.311], [5.22, 6.164, 16.566], [10.417, 3.417, 6.354], [4.815, 8.59, 6.348], [1.228, 0.162, 12.194], [9.85, 0.458, 8.387], [9.436, 9.28, 10.442], [7.949, 10.189, 12.881], [0.89, 0.502, 10.63], [1.698, 7.218, 10.628], [3.967, 4.629, 5.081], [7.546, 1.38, 7.651], [0.984, 8.976, 8.953], [7.706, 0.797, 11.702], [3.644, 0.997, 6.563], [3.87, 9.921, 6.133], [9.304, 4.615, 6.124], [4.442, 3.138, 11.291], [1.226, 3.705, 5.372], [9.092, 5.694, 9.373], [9.218, 3.492, 11.56], [8.76, 9.914, 6.305], [3.258, 1.998, 5.316], [0.0, 10.094, 9.587], [7.873, 4.292, 15.569], [6.07, 2.482, 9.373], [8.123, 4.172, 12.512], [2.816, 0.106, 12.508], [2.073, 2.758, 8.239], [10.318, 3.035, 17.773], [3.415, 9.163, 21.743], [7.007, 5.021, 13.969], [8.964, 7.951, 19.895], [1.662, 8.049, 22.029], [1.866, 5.474, 18.858], [8.741, 8.759, 16.07], [4.969, 2.717, 19.924], [7.404, 10.387, 18.621], [10.442, 7.764, 17.724], [7.14, 2.784, 17.784], [4.037, 5.067, 16.299], [5.655, 9.269, 18.417], [3.305, 4.132, 19.512], [5.296, 0.107, 19.971], [10.413, 0.136, 23.132], [8.662, 4.234, 23.558], [5.16, 4.233, 23.565], [8.642, 5.423, 19.056], [8.664, 1.428, 23.506], [1.665, 9.488, 23.555], [4.555, 7.415, 17.334], [10.012, 10.54, 18.323], [1.717, 2.9, 20.016], [10.412, 9.163, 21.742], [8.661, 9.485, 23.557], [5.162, 6.676, 23.508], [3.414, 5.383, 23.134], [10.41, 1.386, 21.547], [3.415, 0.132, 23.134], [1.66, 6.677, 23.5], [8.643, 2.324, 19.928], [1.658, 1.429, 23.504], [10.547, 1.754, 19.274], [10.433, 6.622, 19.426], [10.171, 5.377, 16.627], [6.913, 0.134, 23.134], [3.415, 3.914, 21.743], [8.661, 2.798, 22.032], [7.101, 7.779, 18.138], [6.909, 3.914, 21.744], [3.414, 1.386, 21.552], [5.163, 9.484, 23.561], [4.29, 0.021, 16.015], [6.907, 6.637, 21.552], [1.423, 7.992, 19.871], [6.91, 9.165, 21.742], [3.291, 3.064, 17.889], [10.412, 6.636, 21.547], [8.661, 8.049, 22.031], [6.911, 5.382, 23.136], [3.68, 1.088, 19.272], [1.216, 7.461, 15.005], [8.735, 9.013, 18.064], [5.383, 7.886, 19.952], [6.682, 6.276, 19.35], [1.665, 4.235, 23.557], [3.414, 6.637, 21.55], [5.166, 1.427, 23.51], [2.452, 9.875, 15.778], [8.664, 6.674, 23.501], [8.601, 4.143, 17.402], [9.974, 7.124, 15.647], [10.414, 3.912, 21.742], [5.162, 8.046, 22.033], [1.664, 2.798, 22.03], [10.414, 5.383, 23.131], [4.806, 5.429, 19.544], [6.772, 1.603, 19.373], [1.789, 0.76, 18.791], [5.162, 2.796, 22.034], [6.911, 1.388, 21.55], [3.593, 9.534, 18.317], [5.99, 9.508, 16.425], [6.353, 5.346, 17.497], [1.177, 3.304, 14.821], [1.607, 4.22, 16.678], [9.303, 8.263, 12.241], [4.162, 1.807, 15.236], [2.667, 8.68, 13.82], [6.611, 6.634, 12.572], [4.86, 9.907, 14.146], [2.476, 2.715, 12.579], [1.434, 9.502, 17.657], [5.016, 1.12, 17.689], [8.764, 7.058, 14.051], [6.86, 8.656, 14.651], [5.643, 3.648, 14.086], [5.351, 3.228, 16.421], [6.025, 6.587, 15.194], [4.49, 1.585, 13.168], [3.395, 7.243, 19.234]]}, "run_times": ["melt and quench of 2 cells with the learned potential PET-MAD, 64 runs (164 atoms): 2,762 to 4,802 s each on 4 vCPUs (AMD EPYC, Intel Xeon).", "r²SCAN relaxation in VASP, 128 runs (164 atoms): 996 to 7,577 s each on 16 vCPUs (AMD EPYC, Intel Xeon).", "HSE06 single point in VASP, 4 runs (164 atoms): 1,537 to 2,194 s each on 16 vCPUs (AMD EPYC, Intel Xeon)."]}